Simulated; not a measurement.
{"material": "Pm-3n Nb₃Ge(100) on P2₁3 RhSi(100)", "family": "joints between two conductors", "design": {"substrate": "RhSi", "film": "Nb3Ge", "fit": 1}, "method": "One abrupt interface between two stoichiometric slabs in vacuum, at 0 K, with the film strained to the substrate. Indices are on the axes of each space group's standard setting. Each crystal was relaxed beforehand in r²SCAN+rVV10 in VASP. The learned potential PET-MAD ranked its faces and endings, and with D3 chose the arrangement, and but for magnetic metals and some other magnets set the film's thinning and inner displacements and each slab's far face, which DFT holds as they are. r²SCAN+rVV10 in our DFT code (PAW, 480 eV, dipole correction) relaxed up to 6 Å on each side of the interface, and the same atoms of each slab alone, for up to three pairs of endings. The values are those of the pair with the highest work of separation less the cost of its two cuts, which is the potential's less what the bare slabs gain in DFT.", "check_against_measurements": {"summary": "The works were compared with published values for 30 pairs. The 6 pairs of solid elements, whose values rest on estimated surface energies, were 0.27 J/m² off (root mean square), but the 24 of a metal on a carbide, nitride or boride, mostly measured as liquid drops and then raised by 28% (the median by which the solid metals' calculated surface energies exceed their liquids' measured surface tensions), were 1.3 J/m² too high on average, and their differences hardly beat predicting none (1.15 against 1.26 J/m²). The work functions of 41 faces, nearly all of elements, were 0.31 eV off, and 0.11 eV too low on average. Works between other compounds, and the distance, are unchecked. About a fifth of the library was added after this comparison: most of its magnets, ordered alloys and semimetals, every crystal of over 24 atoms, and those with Pr, Nd or a noble gas.", "properties": {"work of separation": {"bar": "missed, with an error in a change of 1.18 J/m², against a bar of 0.45 and 1.44 for predicting no change", "least_change_taken_as_resolved": "1.45 J/m²"}, "contact potential": {"bar": "missed, with an error in a change of 0.41 eV, against a bar of 0.30 and 0.82 for predicting no change", "least_change_taken_as_resolved": "0.45 eV"}}}, "warnings": ["Nothing tests how far the two crystals would react in time, or whether this interface could be grown. Other faces, endings or oxygen contents can give very different values."], "caution": "Some of these results are doubtful; see the notes after them.", "substrate": {"formula": "RhSi", "space_group": "P2_13", "lattice_lengths_A": [4.678, 4.678, 4.678], "face": "(100)", "cells_in_the_ending": 1, "outer_planes_before_relaxing": "RhSi, RhSi at 0.9 Å, RhSi at 2.3 Å", "on_the_relaxed_bare_face": "each element's outermost atom lies at a depth of 0.0 Å for Rh and 0.0 Å for Si", "bare_work_function_eV": 4.6}, "film": {"formula": "Nb3Ge", "space_group": "Pm-3n", "lattice_lengths_A": [5.134, 5.134, 5.134], "face": "(100)", "cells_in_the_ending": 1, "outer_planes_before_relaxing": "Nb, Nb₂Ge at 1.3 Å, Nb at 2.6 Å", "on_the_relaxed_bare_face": "each element's outermost atom lies at a depth of 0.0 Å for Nb and 1.1 Å for Ge", "note": "The lattice lengths are the unstrained crystal's, and the bare levels the strained film's.", "bare_work_function_eV": 3.71}, "fit": "4 cells of Nb₃Ge(100) on 5 of RhSi(100), with [010] along [012], in 109.4 Å² and 180 atoms; the film is strained by +1.9% and +1.9% in the plane and −1.2% along its normal", "values": {"work_of_separation_J_per_m2": 3.31, "shortest_distance_across_A": 2.45, "contact_potential_eV": -0.89}, "standard_errors": {"work_of_separation_J_per_m2": 0.01, "contact_potential_eV": 0.17, "shortest_distance_across_A": 0.03}, "definitions": {"work_of_separation_J_per_m2": "The energy to part the interface into two relaxed slabs, with the film still strained.", "shortest_distance_across_A": "The shortest distance between an atom of the substrate and one of the film.", "contact_potential_eV": "The film's work function less the substrate's, on the bare faces that join.", "standard_errors": "Rough allowances for tied endings, a field in a slab, charge in r²SCAN's bands or a semimetal's gap on the k-mesh. They aren't statistical, and leave out the method's own error."}, "search": ["the learned potential PET-MAD, with D3's dispersion, relaxed 32 placings of 2 pairs of endings, and has a work of separation of 3.66 J/m² for this one", "RhSi ends, before relaxing and in one cell of its face, in RhSi, RhSi at 0.9 Å, RhSi at 2.3 Å", "Nb₃Ge ends, before relaxing and in one cell of its face, in Nb, Nb₂Ge at 1.3 Å, Nb at 2.6 Å"], "other_endings": ["in the same DFT with Nb₃Ge ending in Nb₂Ge, Nb at 1.3 Å, Nb₂Ge at 2.6 Å, which ranks 0.03 J/m² behind: contact potential −0.55 eV and work of separation 3.28 J/m², with a bare work function of 4.05 eV for Nb₃Ge and Ge–Rh nearest across (its joined cell's furthest atom, of Nb, moved 0.34 Å)", "another pair of endings ties with the first, in this ranking or in the potential's alone, so its values could have come first"], "bonding": "shortest distance across 2.45 Å (Nb–Si, the film's atom first); contacts within 1.17 times their covalent radii and 0.7 Å of both atoms' shortest: Nb–Si 15.5 per nm² at 2.45–3.10 Å, Nb–Rh 19.2 per nm² at 2.46–3.33 Å, Ge–Rh 1.8 per nm² at 2.63–2.77 Å", "structure": {"cell_A": [[4.678, 9.355, 0.0], [-9.355, 4.678, 0.0], [0.0, 0.0, 35.84]], "symbols": "Rh Si Si Rh Rh Si Si Rh Rh Si Si Rh Rh Si Si Rh Rh Si Si Rh Rh Si Si Rh Rh Si Si Rh Rh Si Si Rh Rh Si Si Rh Rh Si Si Rh Rh Si Si Rh Rh Si Si Rh Rh Si Si Rh Rh Si Si Rh Rh Si Si Rh Rh Si Si Rh Rh Si Si Rh Rh Si Si Rh Rh Si Si Rh Rh Si Si Rh Rh Si Si Rh Rh Si Si Rh Rh Si Si Rh Rh Si Si Rh Rh Si Si Rh Nb Nb Ge Nb Nb Nb Ge Nb Nb Nb Ge Nb Nb Nb Ge Nb Nb Nb Ge Nb Nb Nb Ge Nb Nb Nb Ge Nb Nb Nb Ge Nb Nb Nb Ge Nb Nb Nb Ge Nb Nb Nb Ge Nb Nb Nb Ge Nb Nb Nb Ge Nb Nb Nb Ge Nb Nb Nb Ge Nb Nb Nb Ge Nb Nb Nb Ge Nb Nb Nb Ge Nb Nb Nb Ge Nb Nb Nb Ge Nb", "substrate_atoms": 100, "positions_from_the_learned_potential_A": [[-2.8, 7.4, 6.61], [-0.51, 6.6, 6.59], [-2.75, 5.09, 7.26], [-0.44, 8.95, 7.39], [-4.25, 6.57, 8.86], [-1.9, 7.45, 8.81], [-4.25, 8.93, 9.67], [-1.91, 5.13, 9.7], [-2.78, 7.47, 11.14], [-0.44, 6.59, 11.15], [-2.76, 5.09, 12.0], [-0.44, 8.91, 12.02], [-4.14, 6.54, 13.46], [-1.9, 7.42, 13.5], [-4.23, 8.92, 14.37], [-1.82, 5.16, 14.59], [-2.84, 7.46, 16.0], [-0.54, 6.88, 15.78], [-3.27, 5.15, 16.82], [-0.38, 9.05, 16.58], [-2.8, 12.08, 6.61], [-0.51, 11.28, 6.59], [-2.75, 9.77, 7.26], [-5.11, 4.27, 7.39], [-4.25, 11.25, 8.86], [-1.9, 12.13, 8.81], [-4.25, 13.6, 9.67], [-1.91, 9.8, 9.7], [-2.78, 12.15, 11.14], [-0.44, 11.26, 11.15], [-2.78, 9.76, 11.96], [-5.13, 4.24, 12.05], [-4.23, 11.16, 13.36], [-1.88, 12.1, 13.4], [-4.27, 13.69, 14.32], [-1.93, 9.74, 14.31], [-2.89, 12.19, 15.54], [-0.49, 11.24, 15.74], [-2.64, 9.76, 16.68], [-5.38, 3.89, 16.84], [-7.48, 7.4, 6.61], [-5.19, 6.6, 6.59], [-7.43, 5.09, 7.26], [-5.11, 8.95, 7.39], [0.42, 1.89, 8.86], [-6.58, 7.45, 8.81], [0.43, 4.25, 9.67], [-6.58, 5.13, 9.7], [-7.46, 7.47, 11.14], [-5.12, 6.59, 11.15], [-7.43, 5.12, 12.01], [-5.15, 8.84, 12.06], [0.5, 1.89, 13.47], [-6.66, 7.47, 13.51], [0.47, 4.17, 14.36], [-6.49, 5.2, 14.43], [-7.58, 7.34, 16.06], [-5.18, 6.86, 15.57], [-7.58, 4.94, 16.75], [-5.13, 8.97, 16.77], [1.88, 7.4, 6.61], [-5.19, 11.28, 6.59], [1.93, 5.09, 7.26], [4.24, 8.95, 7.39], [0.42, 6.57, 8.86], [2.77, 7.45, 8.81], [0.43, 8.93, 9.67], [-6.58, 9.8, 9.7], [1.89, 7.47, 11.14], [-5.12, 11.26, 11.15], [1.9, 5.09, 12.01], [4.24, 8.92, 12.04], [0.42, 6.53, 13.4], [2.8, 7.4, 13.38], [0.46, 8.96, 14.24], [-6.58, 9.74, 14.35], [1.91, 7.58, 15.54], [-5.1, 11.33, 15.58], [2.65, 5.92, 17.2], [4.14, 8.9, 16.66], [-2.8, 2.72, 6.61], [-0.51, 1.92, 6.59], [1.93, 9.77, 7.26], [-0.44, 4.27, 7.39], [0.42, 11.25, 8.86], [-1.9, 2.77, 8.81], [-4.25, 4.25, 9.67], [2.77, 9.8, 9.7], [-2.78, 2.8, 11.14], [-0.44, 1.91, 11.15], [1.92, 9.81, 11.99], [-0.5, 4.21, 12.08], [0.45, 11.26, 13.44], [-1.89, 2.85, 13.57], [-4.28, 4.25, 14.41], [2.83, 9.93, 14.33], [-2.87, 2.88, 15.82], [-0.48, 1.87, 16.13], [1.89, 10.02, 16.55], [0.63, 5.12, 16.5], [-3.9, 3.93, 29.21], [-0.44, 10.85, 29.21], [-6.85, 3.89, 29.25], [-5.67, 6.23, 28.27], [-5.67, 3.3, 26.84], [-8.02, 4.47, 26.84], [-3.33, 5.05, 26.76], [-5.67, 6.22, 25.6], [-3.92, 3.88, 24.31], [-0.41, 10.91, 24.31], [-6.85, 3.89, 24.31], [-5.69, 6.23, 23.04], [-5.66, 3.3, 21.71], [-7.99, 4.51, 21.76], [-3.34, 5.05, 21.76], [-5.7, 6.24, 20.44], [-3.87, 3.87, 19.18], [-0.44, 10.87, 18.99], [-6.79, 3.91, 19.23], [-5.52, 6.37, 17.95], [0.78, 1.59, 29.21], [4.24, 8.51, 29.21], [-2.17, 1.55, 29.25], [-1.0, 3.89, 28.27], [-0.99, 0.96, 26.84], [-3.35, 2.14, 26.84], [1.34, 2.72, 26.76], [-1.0, 3.89, 25.6], [0.75, 1.54, 24.31], [4.27, 8.57, 24.31], [-2.17, 1.55, 24.31], [-0.99, 3.87, 23.0], [-0.98, 1.0, 21.77], [-3.36, 2.14, 21.75], [1.32, 2.72, 21.65], [-1.0, 3.85, 20.37], [0.67, 1.59, 18.86], [4.22, 8.61, 19.54], [-2.22, 1.49, 19.33], [-1.09, 3.89, 17.75], [-1.56, 8.61, 29.21], [-2.78, 6.18, 29.21], [-4.51, 8.57, 29.25], [-3.34, 10.9, 28.27], [-3.33, 7.98, 26.84], [-5.68, 9.15, 26.84], [-0.99, 9.73, 26.76], [-3.34, 10.9, 25.6], [-1.58, 8.56, 24.31], [-2.75, 6.23, 24.31], [-4.51, 8.56, 24.31], [-3.31, 10.89, 23.04], [-3.31, 7.98, 21.76], [-5.7, 9.07, 21.81], [-1.01, 9.75, 21.73], [-3.25, 10.93, 20.46], [-1.58, 8.59, 19.13], [-2.78, 6.24, 19.24], [-4.47, 8.6, 19.32], [-3.98, 11.34, 18.02], [3.12, 6.27, 29.21], [1.9, 3.84, 29.21], [0.17, 6.23, 29.25], [1.34, 8.57, 28.27], [1.35, 5.64, 26.84], [-1.01, 6.81, 26.84], [3.68, 7.39, 26.76], [1.34, 8.56, 25.6], [3.09, 6.22, 24.31], [1.93, 3.89, 24.31], [0.17, 6.23, 24.31], [1.31, 8.58, 23.07], [1.29, 5.58, 21.79], [-1.04, 6.81, 21.79], [3.7, 7.43, 21.96], [1.27, 8.56, 20.57], [-6.26, 10.85, 19.67], [1.9, 3.88, 19.0], [0.04, 6.16, 19.32], [1.6, 8.15, 18.18]], "relaxed_positions_A": [[-2.8, 7.4, 6.61], [-0.51, 6.6, 6.59], [-2.75, 5.09, 7.26], [-0.44, 8.95, 7.39], [-4.25, 6.57, 8.86], [-1.9, 7.45, 8.81], [-4.25, 8.93, 9.67], [-1.91, 5.13, 9.7], [-2.78, 7.47, 11.14], [-0.44, 6.59, 11.15], [-2.76, 5.1, 12.03], [-0.46, 8.92, 12.01], [-4.17, 6.56, 13.47], [-1.91, 7.41, 13.51], [-4.24, 8.93, 14.39], [-1.84, 5.15, 14.58], [-2.88, 7.44, 16.02], [-0.57, 6.85, 15.83], [-3.24, 5.11, 16.85], [-0.41, 9.04, 16.65], [-2.8, 12.08, 6.61], [-0.51, 11.28, 6.59], [-2.75, 9.77, 7.26], [-5.11, 4.27, 7.39], [-4.25, 11.25, 8.86], [-1.9, 12.13, 8.81], [-4.25, 13.6, 9.67], [-1.91, 9.8, 9.7], [-2.78, 12.15, 11.14], [-0.44, 11.26, 11.15], [-2.78, 9.76, 11.98], [-5.13, 4.24, 12.04], [-4.22, 11.17, 13.38], [-1.88, 12.1, 13.43], [-4.26, 13.68, 14.32], [-1.92, 9.74, 14.35], [-2.9, 12.21, 15.59], [-0.5, 11.23, 15.8], [-2.67, 9.73, 16.71], [-5.38, 3.85, 16.95], [-7.48, 7.4, 6.61], [-5.19, 6.6, 6.59], [-7.43, 5.09, 7.26], [-5.11, 8.95, 7.39], [0.42, 1.89, 8.86], [-6.58, 7.45, 8.81], [0.43, 4.25, 9.67], [-6.58, 5.13, 9.7], [-7.46, 7.47, 11.14], [-5.12, 6.59, 11.15], [-7.44, 5.12, 12.02], [-5.15, 8.87, 12.03], [0.46, 1.92, 13.49], [-6.66, 7.47, 13.52], [0.47, 4.17, 14.34], [-6.52, 5.18, 14.43], [-7.59, 7.3, 16.13], [-5.22, 6.87, 15.59], [-7.59, 4.92, 16.85], [-5.13, 8.97, 16.86], [1.88, 7.4, 6.61], [-5.19, 11.28, 6.59], [1.93, 5.09, 7.26], [4.24, 8.95, 7.39], [0.42, 6.57, 8.86], [2.77, 7.45, 8.81], [0.43, 8.93, 9.67], [-6.58, 9.8, 9.7], [1.89, 7.47, 11.14], [-5.12, 11.26, 11.15], [1.9, 5.09, 12.01], [4.24, 8.92, 12.03], [0.41, 6.53, 13.42], [2.79, 7.41, 13.41], [0.42, 8.95, 14.26], [-6.58, 9.74, 14.35], [1.85, 7.58, 15.61], [-5.11, 11.32, 15.6], [2.66, 5.93, 17.24], [4.13, 8.88, 16.69], [-2.8, 2.72, 6.61], [-0.51, 1.92, 6.59], [1.93, 9.77, 7.26], [-0.44, 4.27, 7.39], [0.42, 11.25, 8.86], [-1.9, 2.77, 8.81], [-4.25, 4.25, 9.67], [2.77, 9.8, 9.7], [-2.78, 2.8, 11.14], [-0.44, 1.91, 11.15], [1.92, 9.81, 11.99], [-0.49, 4.21, 12.05], [0.45, 11.24, 13.45], [-1.9, 2.83, 13.57], [-4.3, 4.25, 14.38], [2.83, 9.88, 14.35], [-2.91, 2.89, 15.81], [-0.5, 1.86, 16.15], [1.87, 10.02, 16.57], [0.68, 5.1, 16.47], [-3.87, 3.96, 29.27], [-0.42, 10.88, 29.27], [-6.83, 3.92, 29.31], [-5.65, 6.25, 28.34], [-5.65, 3.33, 26.9], [-8.0, 4.5, 26.9], [-3.31, 5.08, 26.82], [-5.65, 6.25, 25.66], [-3.9, 3.91, 24.37], [-0.39, 10.94, 24.37], [-6.82, 3.91, 24.37], [-5.66, 6.24, 23.11], [-5.65, 3.34, 21.79], [-7.97, 4.55, 21.83], [-3.32, 5.07, 21.83], [-5.63, 6.29, 20.49], [-3.87, 3.92, 19.25], [-0.43, 10.93, 19.08], [-6.78, 3.96, 19.33], [-5.52, 6.35, 17.97], [0.8, 1.62, 29.27], [4.26, 8.54, 29.27], [-2.15, 1.58, 29.31], [-0.98, 3.92, 28.34], [-0.97, 0.99, 26.9], [-3.32, 2.16, 26.9], [1.37, 2.74, 26.82], [-0.98, 3.91, 25.66], [0.77, 1.57, 24.37], [4.29, 8.6, 24.37], [-2.15, 1.57, 24.37], [-0.98, 3.9, 23.05], [-0.96, 1.04, 21.84], [-3.34, 2.16, 21.83], [1.35, 2.75, 21.69], [-1.0, 3.88, 20.39], [0.72, 1.59, 18.98], [4.25, 8.63, 19.57], [-2.23, 1.5, 19.39], [-1.03, 3.87, 17.75], [-1.54, 8.64, 29.27], [-2.75, 6.2, 29.27], [-4.49, 8.6, 29.31], [-3.31, 10.93, 28.34], [-3.31, 8.01, 26.9], [-5.66, 9.18, 26.9], [-0.97, 9.76, 26.82], [-3.31, 10.93, 25.66], [-1.56, 8.58, 24.37], [-2.73, 6.26, 24.37], [-4.49, 8.59, 24.37], [-3.3, 10.91, 23.09], [-3.3, 8.01, 21.82], [-5.66, 9.1, 21.87], [-1.0, 9.77, 21.8], [-3.2, 10.95, 20.51], [-1.55, 8.6, 19.24], [-2.76, 6.26, 19.3], [-4.47, 8.63, 19.39], [-3.94, 11.38, 18.03], [3.14, 6.3, 29.27], [1.92, 3.86, 29.27], [0.19, 6.26, 29.31], [1.36, 8.59, 28.34], [1.37, 5.67, 26.9], [-0.99, 6.84, 26.9], [3.7, 7.42, 26.82], [1.36, 8.59, 25.66], [3.11, 6.24, 24.37], [1.95, 3.92, 24.37], [0.19, 6.25, 24.37], [1.33, 8.62, 23.12], [1.32, 5.61, 21.84], [-1.01, 6.83, 21.86], [3.72, 7.46, 22.01], [1.24, 8.61, 20.62], [-6.23, 10.9, 19.72], [1.92, 3.89, 19.06], [0.07, 6.2, 19.42], [1.63, 8.16, 18.22]], "largest_force_eV_per_A": 0.079}, "notes_on_the_results": {"warnings": ["The joined cell has rearranged, moving an atom of Rh in RhSi by 1.4 Å, and another search could end elsewhere."]}, "run_times": ["structure search with the learned potential PET-MAD and D3 (180 atoms): 326 s on 16 vCPUs (AMD EPYC).", "r²SCAN+rVV10 relaxation of a slab in our DFT code, 5 runs (80 to 180 atoms): 49 to 663 s each on 16 vCPUs (AMD EPYC, Intel Xeon).", "r²SCAN+rVV10 single point of a slab in our DFT code, 2 runs (180 atoms): 306 to 329 s each on 60 vCPUs (AMD EPYC, Intel Xeon).", "r²SCAN+rVV10 single point of a slab in our DFT code, 3 runs (80 to 100 atoms): 72 to 230 s each on 16 vCPUs (AMD EPYC, Intel Xeon)."]}